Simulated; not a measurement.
{"material": "amorphous Ti₀.₈Nb₀.₂O₂.₁ on SiGe₃", "family": "amorphous insulators on silicon, germanium and other cubic channels", "design": {"channel": "SiGe3", "host": "Ti", "guest": "Nb", "share": 0.2, "nitrogen": 0}, "what": "one cell of amorphous Ti₀.₈Nb₀.₂O₂.₁", "formula": "Nb6Ti24O63", "method": "Quenched from the melt with the learned potential PET-MAD, which also gave the vibrations, and relaxed with its cell in r²SCAN (our DFT code). The gap with vibrations is from one snapshot, so its difference from the gap at rest is noisy. A gap is at Γ. It passes over one filled level for every 20 anions, and up to as many empty ones that are spread over fewer than ten atoms. The optical permittivity is from r²SCAN in VASP.", "check_against_measurements": {"summary": "This method failed its check, against internal photoemission from one group on 12 channels and photoemission from seven groups on silicon. Between channels, a change in the insulator's conduction edge over the channel's valence edge was 0.68 eV off (root mean square), where 0.5 was allowed and predicting no change gives 0.70. A change of insulator was 0.69 eV off for electrons, against 0.64, and 0.87 for holes, against 0.92. Without silica, both were about twice as far off as predicting no change. Against internal photoemission, the conduction edges of insulators other than silica lay 0.5 eV too low on silicon, on average, and 0.5 eV too high on germanium. Barriers for holes were 0.7 eV too high on average, and Al₂O₃'s and HfO₂'s on silicon 0.9 to 2.3 eV too high. Nine of the alloy channels weren't compared, SiGe among them. The channel's gap, which the barrier for electrons subtracts, is unchecked, as are the density, the permittivity and the bonds.", "properties": {}}, "caveats": ["By our own rule, a cell is partly crystallised if its cations' strongest Bragg peak is over half a perfect crystal's. Glassy ones have 0.15 to 0.4 of it, and some lie between.", "The hybrid's gaps of these glasses can miss those of real films by about 2 eV either way. Silica's is 9.9 eV against a measured 8.9 (Afanas'ev and Stesmans, 2000)."], "quench_ps": 14.4, "partly_crystallised": false, "density_g_cm3": 3.746, "optical_permittivity_zz": 4.851, "gap_ev": {"r2scan": 3.296, "hse06": 4.431, "dielectric_dependent_pbe0": 4.787, "dielectric_dependent_pbe0_with_vibrations": 4.511}, "cations": {"Nb": {"anions_around": 5.833, "median_bond_angstrom": 1.999}, "Ti": {"anions_around": 5.5, "median_bond_angstrom": 1.945}}, "largest_force_left_ev_angstrom": 0.025, "structure_from_learned_potential": {"lattice_angstrom": [[10.659, 0.0, 0.0], [0.0, 10.659, 0.0], [0.0, 0.0, 10.659]], "sites_fractional": [["Ti", 0.0556, 0.1114, 0.1038], ["Ti", 0.6975, 0.9616, 0.7038], ["O", 0.3809, 0.3486, 0.359], ["Nb", 0.1051, 0.3862, 0.913], ["O", 0.9254, 0.3277, 0.454], ["O", 0.695, 0.3582, 0.0237], ["O", 0.5123, 0.6528, 0.2095], ["Ti", 0.6008, 0.9775, 0.398], ["O", 0.153, 0.7288, 0.2776], ["O", 0.1309, 0.3606, 0.2848], ["O", 0.592, 0.9418, 0.5542], ["O", 0.9732, 0.6918, 0.5924], ["Ti", 0.3499, 0.0477, 0.2567], ["O", 0.4164, 0.6872, 0.8257], ["O", 0.9806, 0.7639, 0.8172], ["O", 0.64, 0.218, 0.2421], ["O", 0.8031, 0.8484, 0.6521], ["O", 0.9865, 0.0805, 0.5122], ["O", 0.6769, 0.8424, 0.2852], ["O", 0.8049, 0.9623, 0.8624], ["Nb", 0.3282, 0.192, 0.5163], ["O", 0.1489, 0.514, 0.803], ["Ti", 0.1874, 0.0781, 0.8005], ["O", 0.1414, 0.7748, 0.0044], ["Ti", 0.8432, 0.6817, 0.7285], ["O", 0.1029, 0.5391, 0.4355], ["Ti", 0.5036, 0.3975, 0.9237], ["O", 0.8743, 0.3439, 0.203], ["O", 0.5644, 0.1185, 0.754], ["O", 0.3296, 0.5512, 0.5699], ["Nb", 0.2859, 0.3659, 0.1732], ["Ti", 0.7783, 0.4694, 0.8758], ["Ti", 0.0792, 0.8162, 0.6788], ["Ti", 0.8351, 0.1704, 0.497], ["O", 0.4763, 0.283, 0.5747], ["O", 0.8804, 0.8308, 0.0942], ["Ti", 0.9728, 0.7174, 0.994], ["O", 0.8322, 0.5059, 0.7197], ["O", 0.0269, 0.5992, 0.1015], ["Ti", 0.8135, 0.7488, 0.2443], ["Ti", 0.5712, 0.7246, 0.8707], ["Ti", 0.062, 0.9993, 0.394], ["O", 0.2985, 0.1054, 0.6587], ["O", 0.3446, 0.1971, 0.1789], ["O", 0.6149, 0.4479, 0.3077], ["Ti", 0.3025, 0.5873, 0.7391], ["O", 0.0822, 0.9849, 0.7202], ["O", 0.6915, 0.2904, 0.4986], ["O", 0.5711, 0.9042, 0.8211], ["O", 0.2858, 0.5346, 0.2589], ["O", 0.4233, 0.9797, 0.0844], ["Ti", 0.7696, 0.9607, 0.0155], ["Ti", 0.2543, 0.9104, 0.0258], ["O", 0.7526, 0.065, 0.3971], ["O", 0.2176, 0.7405, 0.7141], ["O", 0.4744, 0.1211, 0.3926], ["O", 0.3423, 0.7628, 0.0972], ["O", 0.0138, 0.1028, 0.269], ["O", 0.9317, 0.3891, 0.9214], ["Nb", 0.9696, 0.4249, 0.3244], ["O", 0.8988, 0.6095, 0.3429], ["Ti", 0.7534, 0.236, 0.1212], ["Ti", 0.2629, 0.4671, 0.44], ["O", 0.1983, 0.9862, 0.175], ["O", 0.4454, 0.2234, 0.9336], ["O", 0.1439, 0.2462, 0.8166], ["O", 0.8329, 0.6305, 0.9152], ["O", 0.9413, 0.8486, 0.3444], ["O", 0.3266, 0.9861, 0.8756], ["O", 0.2149, 0.322, 0.5309], ["O", 0.4523, 0.416, 0.0984], ["O", 0.666, 0.6825, 0.743], ["Ti", 0.5642, 0.3045, 0.3748], ["Nb", 0.0397, 0.7125, 0.4208], ["Nb", 0.4964, 0.0611, 0.9165], ["O", 0.751, 0.617, 0.1595], ["O", 0.6246, 0.8241, 0.0341], ["O", 0.1152, 0.023, 0.9628], ["O", 0.5987, 0.5554, 0.9564], ["O", 0.131, 0.2612, 0.0679], ["O", 0.3867, 0.4485, 0.8236], ["O", 0.2369, 0.0736, 0.3979], ["Ti", 0.2035, 0.6483, 0.1403], ["Ti", 0.5055, 0.8145, 0.1636], ["O", 0.2191, 0.474, 0.0394], ["Ti", 0.6041, 0.5268, 0.1528], ["O", 0.6445, 0.0873, 0.0234], ["Ti", 0.6228, 0.2529, 0.6648], ["O", 0.77, 0.1322, 0.6529], ["O", 0.1246, 0.8535, 0.4991], ["O", 0.4531, 0.9073, 0.3064], ["O", 0.8776, 0.106, 0.0692], ["O", 0.6374, 0.3678, 0.7908]]}, "structure_after_r2scan": {"lattice_angstrom": [[10.601, -0.224, 0.001], [-0.224, 10.579, -0.014], [0.001, -0.014, 10.732]], "sites_fractional": [["Ti", 0.0562, 0.111, 0.1068], ["Ti", 0.7009, 0.9596, 0.6997], ["O", 0.3812, 0.3516, 0.3597], ["Nb", 0.1022, 0.3893, 0.9153], ["O", 0.9272, 0.331, 0.4596], ["O", 0.6918, 0.3634, 0.033], ["O", 0.5152, 0.6494, 0.2017], ["Ti", 0.6027, 0.9788, 0.3968], ["O", 0.1494, 0.729, 0.2763], ["O", 0.1287, 0.3607, 0.2874], ["O", 0.5944, 0.9355, 0.5503], ["O", 0.9721, 0.6906, 0.5926], ["Ti", 0.3516, 0.0485, 0.258], ["O", 0.4141, 0.6842, 0.8341], ["O", 0.9849, 0.7605, 0.8155], ["O", 0.6357, 0.2072, 0.2422], ["O", 0.8094, 0.8518, 0.6486], ["O", 0.9896, 0.0854, 0.516], ["O", 0.6787, 0.8451, 0.2812], ["O", 0.8079, 0.9607, 0.8604], ["Nb", 0.3254, 0.1945, 0.5189], ["O", 0.1466, 0.5157, 0.8026], ["Ti", 0.1863, 0.0807, 0.8053], ["O", 0.1425, 0.772, 0.0025], ["Ti", 0.8428, 0.6835, 0.7272], ["O", 0.1057, 0.5416, 0.4394], ["Ti", 0.4956, 0.3942, 0.9191], ["O", 0.8728, 0.3392, 0.2074], ["O", 0.5575, 0.1162, 0.7463], ["O", 0.3351, 0.5512, 0.5706], ["Nb", 0.2841, 0.3673, 0.1746], ["Ti", 0.7752, 0.4691, 0.8785], ["Ti", 0.0846, 0.8147, 0.6774], ["Ti", 0.8392, 0.1714, 0.5], ["O", 0.4771, 0.2895, 0.5739], ["O", 0.8841, 0.8361, 0.0948], ["Ti", 0.9698, 0.718, 0.9947], ["O", 0.8285, 0.5068, 0.7219], ["O", 0.0198, 0.5991, 0.1], ["Ti", 0.8161, 0.7542, 0.2452], ["Ti", 0.5729, 0.7234, 0.8719], ["Ti", 0.0603, 0.0005, 0.3986], ["O", 0.2962, 0.1124, 0.6637], ["O", 0.3451, 0.199, 0.1835], ["O", 0.6181, 0.4424, 0.299], ["Ti", 0.302, 0.587, 0.7373], ["O", 0.0812, 0.9839, 0.7234], ["O", 0.6915, 0.2856, 0.4963], ["O", 0.5714, 0.9042, 0.8181], ["O", 0.2865, 0.5373, 0.2593], ["O", 0.4254, 0.9831, 0.0824], ["Ti", 0.7725, 0.9616, 0.0125], ["Ti", 0.2546, 0.9118, 0.0281], ["O", 0.7595, 0.0647, 0.3951], ["O", 0.2237, 0.7403, 0.7068], ["O", 0.4741, 0.1209, 0.3982], ["O", 0.3414, 0.7631, 0.0985], ["O", 0.0179, 0.1006, 0.2703], ["O", 0.9276, 0.3913, 0.9247], ["Nb", 0.9695, 0.425, 0.3262], ["O", 0.9005, 0.608, 0.3425], ["Ti", 0.7479, 0.2336, 0.1214], ["Ti", 0.2653, 0.4678, 0.4395], ["O", 0.1999, 0.9836, 0.1775], ["O", 0.4459, 0.2174, 0.931], ["O", 0.1341, 0.2464, 0.8219], ["O", 0.8256, 0.6358, 0.9148], ["O", 0.9417, 0.8496, 0.3484], ["O", 0.3238, 0.9811, 0.8734], ["O", 0.2127, 0.3221, 0.5299], ["O", 0.446, 0.4159, 0.0925], ["O", 0.6628, 0.685, 0.7415], ["Ti", 0.5642, 0.3009, 0.3753], ["Nb", 0.0424, 0.7102, 0.4205], ["Nb", 0.4965, 0.0553, 0.9127], ["O", 0.7549, 0.6194, 0.1572], ["O", 0.6251, 0.8263, 0.0311], ["O", 0.1173, 0.0232, 0.9679], ["O", 0.5986, 0.5523, 0.9526], ["O", 0.1364, 0.2645, 0.07], ["O", 0.3782, 0.4413, 0.8201], ["O", 0.238, 0.0731, 0.3992], ["Ti", 0.2011, 0.6468, 0.1387], ["Ti", 0.5065, 0.8121, 0.163], ["O", 0.2164, 0.4812, 0.0417], ["Ti", 0.6085, 0.5228, 0.1469], ["O", 0.6497, 0.0892, 0.0157], ["Ti", 0.6217, 0.2526, 0.6635], ["O", 0.7702, 0.1334, 0.6546], ["O", 0.1257, 0.8569, 0.4999], ["O", 0.4549, 0.9077, 0.3026], ["O", 0.8795, 0.1087, 0.0706], ["O", 0.6349, 0.3634, 0.7955]]}, "run_times": ["r²SCAN and HSE06 on the channel's crystal in our DFT code (8 atoms): 227 s on 16 vCPUs (AMD EPYC).", "melt, quench and vibrations of the glass with PET-MAD, 6 runs (93 atoms): 1,350 to 1,424 s each on 4 vCPUs (AMD EPYC).", "r²SCAN relaxation of the glass in our DFT code, 6 runs (93 atoms): 85 to 488 s each on 16 vCPUs (AMD EPYC, Intel Xeon).", "levels of the glass in our DFT code, once with HSE06 and twice with dielectric-dependent PBE0, 6 runs (93 atoms): 209 to 400 s each on 16 vCPUs (AMD EPYC, Intel Xeon).", "melt and quench of the insulator on the channel with PET-MAD, 10 runs (228 atoms): 442 to 1,619 s each on 16 vCPUs (AMD EPYC, Intel Xeon).", "r²SCAN relaxation of the stack in our DFT code, 10 runs (228 atoms): 303 to 795 s each on 16 vCPUs (Intel Xeon)."]}